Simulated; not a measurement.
{"formula": "MoFe2Pt8", "space_group": "C2/m", "property": "relaxed structure and formation energy", "method": {"name": "r²SCAN", "program": "our DFT code", "known_error": "On magnetic metals in our tests, it missed measured formation enthalpies by 0.08 eV per atom and volumes by 2% on average. Its competing phases and elements may have used any of our builds. Put on one zero, their energies agreed within 0.13 meV per atom in nine of ten, but about one magnetic run in fifty ended in another state."}, "notes": ["A learned potential took the relaxation's first steps, and DFT finished it. No distortion of lower symmetry was looked for, except any that an order of spins or orbitals brings, so the crystal may be unstable against one.", "The values with spin–orbit coupling rest on a further run, with no atom moved and the spins started along c. All the others leave it out. In our tests on six compounds, our DFT code and VASP differed by 0.01 eV per atom on average in the coupling's effect on the formation energy.", "The hull is built from a list of measured and predicted phases of these elements, in the same method. Most of those were relaxed by a learned potential and then loosely by DFT, which in a few left the potential's cell as it was.", "In our tests the cohesive energies of 22 transition metals missed by 0.4 eV per atom on average, and a compound carries its elements' errors in proportion.", "The states at the Fermi level are averaged over about 0.1 eV.", "A label such as Pt1 counts that element's sites, in the structure's order.", "The formation energy is relative to bcc Mo, ferromagnetic bcc Fe and fcc Pt.", "Our list of phases has no other structure of this formula, so none was compared.", "r²SCAN puts the magnetic metals Cr, Fe and Co too low in energy beside many of their compounds, so one that has been made can seem unstable, most of all where that element is among its competing phases. In our tests, the formation energies of CoSb, Co₂P, Zr₂Co, HfCo₂, FeGe, FeSi and Cr₃Si lay about 0.1 to 0.2 eV per atom above measured ones, but those of Pt's alloys with Cr or Fe (CrPt₃, FePt, FePt₃ and Fe₃Pt) lay about as far below.", "r²SCAN can give a metal moments that are too large, or that the real one lacks, and can choose the wrong order."], "values": {"formation_energy_eV_per_atom": -0.27, "energy_above_hull_meV_per_atom": 51, "cohesive_energy_eV_per_atom": 5.76, "band_gap_eV": 0.0, "states_at_fermi_level_per_eV_per_atom": 0.62, "unenhanced_sommerfeld_coefficient_mJ_per_K2_per_mol_of_atoms": 1.47, "density_g_per_cm3": 17.97, "volume_Å3_per_atom": 14.86, "magnetic_order": "ferromagnetic", "kind_of_order_is_decided_in_this_method": true, "net_moment_μB_per_formula_unit": 8.22, "formation_energy_with_spin_orbit_eV_per_atom": -0.255, "band_gap_with_spin_orbit_eV": 0.0, "states_at_fermi_level_with_spin_orbit_per_eV_per_atom": 0.65, "dimensions_of_bonding": 3, "is_polar": false, "nearest_neighbours_Å": {"Fe–Pt": 2.62, "Pt–Pt": 2.7, "Mo–Pt": 2.74}, "neighbours": {"Mo": "12 Pt at 2.74 to 2.77 Å [cuboctahedron]", "Fe": "10 Pt at 2.62 to 2.76 Å and 2 Fe at 2.92 Å [cuboctahedron]", "Pt1": "3 Fe (2 at 2.62 and 1 at 2.70 Å), 8 Pt at 2.70 to 3.10 Å and 1 Mo at 2.75 Å [cuboctahedron]", "Pt2": "3 Fe (1 at 2.69 and 2 at 2.75 Å), 8 Pt at 2.73 to 2.79 Å and 1 Mo at 2.74 Å [cuboctahedron]", "Pt3": "7 Pt (2 at 2.70, 3 at 2.76 and 2 at 2.77 Å), 3 Fe (1 at 2.74 and 2 at 2.76 Å) and 2 Mo at 2.76 Å [cuboctahedron]", "Pt4": "1 Fe at 2.68 Å, 9 Pt at 2.75 to 2.89 Å and 2 Mo at 2.77 Å [cuboctahedron]"}, "shortest_distances_of_other_pairs_Å": {"Mo–Fe": 3.89, "Mo–Mo": 3.92}, "lowest_mixture_of_other_formulas": [{"formula": "FePt3", "space_group": "Pm-3m", "share_of_atoms": 0.727, "formation_energy_eV_per_atom": -0.297, "structure_is_from": "the Materials Project"}, {"formula": "MoPt2", "space_group": "Immm", "share_of_atoms": 0.273, "formation_energy_eV_per_atom": -0.387, "structure_is_from": "the Materials Project"}], "energy_above_that_mixture_meV_per_atom": 51}, "structure": {"cell": {"a": 13.999, "b": 3.918, "c": 6.231, "beta": 106.98}, "sites": [["Mo", "2a", 0, 0, 0], ["Fe", "4i", 0.2792, 0, 0.3569], ["Pt", "4i", 0.1023, 0, 0.4502], ["Pt", "4i", 0.1814, 0, 0.9155], ["Pt", "4i", 0.3613, 0, 0.8135], ["Pt", "4i", 0.4561, 0, 0.2714]], "relaxed_in": "r²SCAN", "before_relaxation": {"source": "a calculated one from the Alexandria database", "space_group": "C2/m", "cell": {"a": 14.121, "b": 3.934, "c": 6.253, "beta": 106.65}, "sites": [["Mo", "2a", 0, 0, 0], ["Fe", "4i", 0.2778, 0, 0.361], ["Pt", "4i", 0.1004, 0, 0.4507], ["Pt", "4i", 0.1818, 0, 0.915], ["Pt", "4i", 0.3615, 0, 0.8124], ["Pt", "4i", 0.4551, 0, 0.2706]]}}, "run_times": {"relaxation_and_ground_state": ["The learned potential PET-OMat, first guess at the structure, which DFT may not use (11 atoms): 7 s on 4 vCPUs (AMD EPYC).", "Our DFT code, r²SCAN single point (11 atoms, 72 k-points, spin-polarised): 25 s on 4 vCPUs (Intel Xeon).", "Our DFT code, r²SCAN single point, 21 runs: from 13 s (11 atoms, 336 k-points, light settings) to 3.0 min (44 atoms, 160 k-points, spin-polarised) on 16 vCPUs (Intel Xeon), summing to 17 min.", "Our DFT code, r²SCAN relaxation, 2 runs (spin-polarised): 48 s (11 atoms, 240 k-points, 6 steps) and 3.1 min (22 atoms, 280 k-points, 4 steps) on 16 vCPUs (Intel Xeon).", "Our DFT code, r²SCAN single point with band energies (11 atoms, 640 k-points, bands at 404 k-points, spin-polarised): 73 s on 16 vCPUs (Intel Xeon).", "Our DFT code, r²SCAN single point with density of states (11 atoms, 135 k-points, 1,080-point k-mesh for the density of states, spin-polarised): 20 s on 16 vCPUs (Intel Xeon).", "Our DFT code, r²SCAN+SOC single point with density of states (11 atoms, 135 k-points, 1,080-point k-mesh for the density of states): 2.1 min on 16 vCPUs (Intel Xeon).", "Together these used 6.6 vCPU-hours."]}}